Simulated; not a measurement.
{"formula": "NiCo4VS8", "space_group": "R3m", "property": "piezoelectric response", "method": {"name": "r²SCAN+U (U = 2.3 eV on Co, 2.4 eV on Ni and 1 eV on V), from the Berry phases and stresses of strained cells, the Born charges and the vibrations at Γ, at 0 K, with those charges from Berry phases, and with the electronic permittivity in HSE06, in its magnetic order", "program": "dft", "known_error": "In our tests of r²SCAN on three crystals like wurtzite, d₃₃ was 2 to 20% from the measured one, and a soft crystal's coefficients, or those whose electrons' and atoms' parts largely cancel, can be much further off; none of those tests was on a magnet or was in r²SCAN+U."}, "notes": ["Perturbation theory here doesn't take r²SCAN with spin, so the electronic permittivity, on which k² and g rest in part, is HSE06's. In our tests HSE06's electronic permittivity was 5% below the measured one in MnO, and 7 to 25% below PBEsol+U's in four oxides.", "The coefficients are the independent ones of one domain, in Voigt's notation, with x along a and y in the plane of a and b. e is for a held strain, and d for a free crystal. Both change sign in the inverted crystal.", "The remaining notes are on the crystal's structure and ground state.", "r²SCAN's large moments can open a gap in a chalcogenide or pnictide of Fe, Co or Ni that is really a metal, as FeSe is, though a real gap may also be over twice as wide.", "r²SCAN can choose the wrong magnetic order, or give one to a crystal that really has none."], "caution": "Some of these results are doubtful; see the notes after them.", "structure": {"cell": {"a": 6.792, "c": 15.789}, "sites": [["Ni", "3a", 0, 0, 0], ["Co", "3a", 0, 0, 0.2437], ["Co", "9b", 0.1697, 0.8303, 0.4551], ["V", "3a", 0, 0, 0.6521], ["S", "3a", 0, 0, 0.3834], ["S", "3a", 0, 0, 0.864], ["S", "9b", 0.1661, 0.8339, 0.7149], ["S", "9b", 0.1839, 0.8161, 0.2041]], "relaxed_in": "r²SCAN", "starting_structure": "a calculated one from the Alexandria database"}, "values": {"largest_longitudinal_e_C_per_m2": 0.49, "largest_longitudinal_d_pC_per_N": 4.9, "largest_shear_d_pC_per_N": 10.4, "size_of_hydrostatic_d_pC_per_N": 2.3, "largest_longitudinal_g_mV_m_per_N": 37.4, "largest_thickness_coupling_k2_percent": 1.1, "largest_shear_thickness_coupling_k2_percent": 2.7, "largest_clamped_film_e31f_C_per_m2": 0.49, "largest_harvesting_figure_GPa": 1.8, "e_C_per_m2": {"e11": -0.38, "e12": -0.27, "e13": 0.2, "e15": -0.12, "e24": -0.14, "e26": -0.36, "e31": -0.02, "e32": 0.22, "e33": -0.28, "e35": 0.16}, "d_pC_per_N": {"d11": -4.2, "d12": -1.2, "d13": 3.2, "d15": -5.0, "d24": -1.9, "d26": -6.8, "d31": 0.8, "d32": 1.9, "d33": -2.6, "d35": 4.3}, "elastic_constants_GPa": {"C11": 143, "C12": 62.9, "C13": 68.3, "C22": 186, "C23": 72.3, "C33": 187, "C44": 60.1, "C55": 41.0, "C66": 51.9, "C15": -18.4, "C25": 1.2, "C35": 3.1, "C46": 3.3}}, "ground_state": {"method": "r²SCAN", "program": "dft", "energy_above_hull_meV_per_atom": 29, "magnetic_order": "antiferromagnetic", "kind_of_order_is_decided_in_this_method": false}, "notes_on_the_results": {"notes": ["Those differ slightly, which adds to the error of any difference between the runs, and can by itself fail a check.", "In r²SCAN the gap is under 0.3 eV, so the crystal was relaxed again in r²SCAN+U, with a U of 2.3 eV on Co, 2.4 eV on Ni and 1 eV on V. These results are for that crystal, and the structure that is given is the one from which it began. The new cell is 5.7% larger, with the space group Cm, and its gap on the k-mesh is 0.56 eV. Any axes, sites and symmetries in these results are that group's.", "The longitudinal e is largest in size along (x, y, z) = (0.74, 0.67, 0.08), at −0.49 C/m². Of that, −0.16 comes from the electrons with the atoms held, and −0.33 from the atoms' shifts.", "A plate's most nearly longitudinal thickness vibration has a coupling k² of up to 1.1%, with the plate's normal along (x, y, z) = (0.81, 0.58, 0.12). Along it, the static permittivity with the cell held is 14.5, and the stiffness against stretching is 155 GPa. A shear thickness vibration's k² is up to 2.7%, with the normal along (x, y, z) = (−0.91, 0.00, 0.41). Its motion is along (x, y, z) = (0.47, 0.00, 0.88), with an e of 0.36 C/m² in size and a stiffness at zero field of 34.0 GPa. The static permittivity along that normal is 15.0.", "In a film that its substrate holds in the plane, the transverse coefficient e₃₁,f, which is the charge on its faces for a stretch in the plane, is up to 0.49 C/m² in size, with the film's normal along c, which is (x, y, z) = (−0.57, 0.00, 0.82). With that normal, e₃₁,f is +0.49 C/m² for a stretch along (x, y, z) = (0.00, 1.00, 0.00), against +0.41 for one across that. Of the +0.49, +0.46 comes from the electrons with the atoms held, and +0.03 from the atoms' shifts. The harvesting figure e₃₁,f²/ε is up to 1.8 GPa, with the normal along (x, y, z) = (−0.53, 0.00, 0.85), where the film's relative permittivity is 14.8.", "In size, the largest longitudinal d is 4.9 pC/N, along (x, y, z) = (−0.45, 0.00, 0.89). The largest voltage coefficient g of a plate with electrodes on its faces, which is d over the free crystal's permittivity, both along its normal, is 37.4 mV m/N, along (x, y, z) = (−0.43, 0.00, 0.90). The largest shear coefficient of any cut is 10.4 pC/N in size, with the field along (x, y, z) = (−0.89, 0.00, 0.45), and the shear in a plane that contains the field. The hydrostatic coefficient, which is the polarisation that an equal pressure on all sides gives, is 2.3 pC/N in size.", "In r²SCAN+U the crystal relaxed again into space group Cm. So the given structure's own values may differ.", "For comparison, the crystal was relaxed again and calculated wholly in PBEsol, with a U of 3.32 eV on Co, 6.2 eV on Ni and 2.4 eV on V. Against the new cell's, its volume there is 3.5% smaller. Its gap on the k-mesh is then 0.45 eV. That gives a largest longitudinal e of 0.45 C/m² and d of 6.4 pC/N. That relaxation, and any run in PBEsol with phonons or Berry phases, count in this record's times, but not in its values.", "The remaining notes are on the crystal's structure and ground state.", "The magnetic order is undecided, since the states that were compared may fill their orbitals differently."]}, "run_times": {"this_property": ["r²SCAN+U single point, 2 runs (28 atoms, 24 k-points, spin-polarised): 33 to 36 s each on 16 vCPUs (Intel Xeon).", "r²SCAN+U search for the lowest filling of the orbitals (28 atoms, 8 k-points, spin-polarised, light settings): 5.2 min on 4 vCPUs (Intel Xeon).", "r²SCAN+U relaxation (28 atoms, 48 k-points, spin-polarised, 16 steps): 3.9 min on 16 vCPUs (Intel Xeon).", "r²SCAN+U single point, 2 runs (28 atoms, 96 k-points, spin-polarised): 3.8 to 5.0 min each on 16 vCPUs (Intel Xeon).", "r²SCAN+U single point with band energies, 3 runs (28 atoms, 96 k-points, spin-polarised): from 91 s (bands at 20 k-points) to 3.1 min (bands at 121 k-points) on 16 vCPUs (Intel Xeon), summing to 6.7 min.", "r²SCAN+U finite-difference Γ-point phonons with their ground state (28 atoms, 96 k-points, spin-polarised): 2.1 h on 16 vCPUs (Intel Xeon).", "r²SCAN+U single point with Berry-phase polarisation, 60 runs (28 atoms, spin-polarised): from 1.7 min to 7.9 min (both of those: 144 k-points) on 16 vCPUs, summing to 4.3 h.", "HSE06 single point (28 atoms, 24 k-points, spin-polarised): 67 min on 16 vCPUs (Intel Xeon).", "HSE06 DFPT permittivity and Born charges with their ground state (28 atoms, 24 k-points, further k-points of its own for the field's response, spin-polarised): 29 min on 32 vCPUs (Intel Xeon).", "PBEsol+U single point, 2 runs (28 atoms, 24 k-points, spin-polarised): 96 s to 1.7 min each on 4 vCPUs (Intel Xeon).", "PBEsol+U single point, 2 runs (28 atoms, spin-polarised): 87 s (128 k-points) and 95 s (96 k-points) on 16 vCPUs (Intel Xeon).", "PBEsol+U search for the lowest filling of the orbitals (28 atoms, 8 k-points, spin-polarised, light settings): 13 min on 4 vCPUs (Intel Xeon).", "PBEsol+U relaxation (28 atoms, 48 k-points, spin-polarised, 8 steps): 1.7 min on 16 vCPUs (Intel Xeon).", "PBEsol+U single point with band energies, 3 runs (28 atoms, 96 k-points, spin-polarised): from 76 s (bands at 20 k-points) to 2.8 min (bands at 121 k-points) on 16 vCPUs (Intel Xeon), summing to 5.9 min.", "PBEsol+U DFPT Γ-point phonons, permittivity and Born charges with their ground state (28 atoms, 96 k-points, 384-point k-mesh for the field's response in a reduced basis, spin-polarised): 7.6 h on 32 vCPUs (Intel Xeon).", "PBEsol+U single point with Berry-phase polarisation, 9 runs (28 atoms, 245 k-points, spin-polarised): 1.9 to 4.3 min each on 16 vCPUs (Intel Xeon), summing to 27 min.", "Together these used 398 vCPU-hours."]}}